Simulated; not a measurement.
{"formula": "Sr3Sc4O9", "space_group": "R3", "property": "electronic permittivity and Born charges", "method": {"name": "HSE06 perturbation theory, with the ions held, on the structure from r²SCAN", "program": "dft", "known_error": "In our tests of HSE06 on 19 crystals without moments, the electronic permittivity was typically 2% from the measured one, and at worst 35% too low."}, "notes": ["The indices and the reflectance, at normal incidence, hold well below the gap and above the vibrations, and the polarisability is by Clausius and Mossotti's relation. A single permittivity is a mean over directions, and the single index and the reflectance follow from the mean electronic permittivity. The principal indices are listed lowest first, and the birefringence is their spread.", "Tensors have x along a and y in the plane of a and b, and a Born tensor is that of the atom at its site's listed position, with a row for each direction of the field. An element's sites are numbered in the structure's order.", "The structure's stability wasn't tested in HSE06.", "The remaining notes are on the crystal's structure and ground state.", "The gap in r²SCAN is typically 20 to 30% too narrow, by our tests."], "structure": {"cell": {"a": 5.671, "c": 23.6}, "sites": [["Sr", "3a", 0, 0, 0], ["Sr", "3a", 0, 0, 0.1686], ["Sr", "3a", 0, 0, 0.5774], ["Sc", "3a", 0, 0, 0.3029], ["Sc", "3a", 0, 0, 0.4276], ["Sc", "3a", 0, 0, 0.7415], ["Sc", "3a", 0, 0, 0.8669], ["O", "9b", 0.0127, 0.5733, 0.0294], ["O", "9b", 0.1068, 0.3347, 0.9182], ["O", "9b", 0.1151, 0.7735, 0.4763]], "relaxed_in": "r²SCAN", "starting_structure": "a calculated one from the Alexandria database"}, "values": {"electronic_permittivity": 3.73, "refractive_index": 1.93, "principal_refractive_indices": [1.92, 1.92, 1.958], "birefringence": 0.038, "reflectance_below_the_gap": 0.101, "electronic_polarisability_Å3_per_formula_unit": 24.9, "electronic_permittivity_tensor": [[3.68, 0, 0], [0, 3.68, 0], [0, 0, 3.83]], "born_charges_e": [{"site": "Sr1", "mean": 2.46, "tensor": [[2.56, 0.03, 0], [-0.03, 2.56, 0], [0, 0, 2.27]]}, {"site": "Sr2", "mean": 2.47, "tensor": [[2.6, -0.02, 0], [0.02, 2.6, 0], [0, 0, 2.21]]}, {"site": "Sr3", "mean": 2.57, "tensor": [[2.67, -0.01, 0], [0.01, 2.67, 0], [0, 0, 2.39]]}, {"site": "Sc1", "mean": 3.96, "tensor": [[3.68, -0.16, 0], [0.16, 3.68, 0], [0, 0, 4.52]]}, {"site": "Sc2", "mean": 3.38, "tensor": [[3.21, -0.09, 0], [0.09, 3.21, 0], [0, 0, 3.73]]}, {"site": "Sc3", "mean": 3.36, "tensor": [[3.28, 0.1, 0], [-0.1, 3.28, 0], [0, 0, 3.53]]}, {"site": "Sc4", "mean": 3.95, "tensor": [[3.76, 0.16, 0], [-0.16, 3.76, 0], [0, 0, 4.33]]}, {"site": "O1", "mean": -2.42, "tensor": [[-2.72, -0.54, 0.44], [-0.54, -2.03, 0.42], [0.31, 0.41, -2.52]]}, {"site": "O2", "mean": -2.54, "tensor": [[-1.94, -0.01, -0.04], [0, -3.09, -0.62], [-0.04, -0.71, -2.58]]}, {"site": "O3", "mean": -2.43, "tensor": [[-2.71, 0.55, -0.44], [0.54, -2.02, 0.37], [-0.35, 0.37, -2.55]]}]}, "ground_state": {"method": "r²SCAN", "program": "dft", "energy_above_hull_meV_per_atom": 39, "magnetic_order": "none"}, "run_times": {"this_property": ["HSE06 single point (16 atoms, 16 k-points): 9 s on 16 vCPUs (AMD EPYC).", "HSE06 DFPT permittivity and Born charges with their ground state (16 atoms, 16 k-points): 2.6 min on 16 vCPUs (AMD EPYC).", "Together these used 44 vCPU-minutes."]}}